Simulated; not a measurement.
{"reaction": "[Ru(NH₂OH)(H₂O)₅]²⁺ + NH₂OH ⇌ [Ru(NH₂OH)₂(H₂O)₄]²⁺ + H₂O", "what": "Binding of NH₂OH, to give Ru(II) with 2 × hydroxylamine, at a net charge of +2", "ligand": {"name": "hydroxylamine", "as_a_neutral_molecule": "NH₂OH", "SMILES_without_its_movable_protons,_and_with_its_donors_numbered": "[NH2:1][O-:2]"}, "about": "An equilibrium in water at 25 °C and infinite dilution, of the sort that decides what wet etches, cleans and polishes dissolve and keep in solution. A complex here has one central atom, and is given in its lowest form found, with whatever number of bound waters that has. Ions and ligands are crossed to fill series, so many of these species would really precipitate, polymerise or react further, or form too slowly to be seen, and none of that is considered.", "series": ["Binding of NH₂OH, to give M(II) with 2 × hydroxylamine, at a net charge of +2", "Binding of L, with a charge of 0, to give Ru(II) with 2 × L, at a net charge of +2", "Binding of NH₂OH, to give Ru(II) with n × hydroxylamine, at a net charge of +2"], "method": {"solvent": "There are two models of the water, both inside a continuum. The fuller one gives each solute 12 explicit outer waters, beyond any that are bound to its centre. The other has no outer waters. The continuum has no hydrogen bonds, and hydrates small or highly charged ions too weakly, so without outer waters a reaction that neutralises charge is often too favourable by many powers of ten.", "structures": "The learned potential OrbMol-v2, with a cheap continuum and corrections from DFT, searched the number of bound waters, the donors, the protons' places, the shape and the conformation. The lowest forms were then relaxed in B3LYP-D4 by PySCF, in C-PCM water with SMD's radii, with def2-SVP on H to F, def2-TZVP on heavier atoms (less the main groups' f functions), and diffuse functions on N, chalcogens and halogens. They were ranked by their free energy in ωB97M-V, the main method, less 8 kJ/mol for each bound water, which is our estimate of its gain from outer waters. The lowest was given outer waters, as were any close second and any likely form with one or two more bound waters, which may last only among outer ones. The lowest of those was then taken, by that method and the potential's vibrations, or by DFT's own where those were in doubt. It's used in every method. The model with no outer waters uses the form from which that cluster was begun, which needn't be its own lowest. Except under its clusters, a species is described below as it is with no outer waters.", "outer_waters": "The learned potential searched about 250 arrangements of the outer waters on that form, and B3LYP-D4 relaxed the whole of the likeliest cluster in which the solute keeps its protons and ligands. Its vibrations are from one-sided differences of DFT's forces, less the potential's estimate of their anharmonic error. A solute X has the chemical potential of X(H₂O)₁₂, less that of (H₂O)₁₂ at a twelfth of the liquid's concentration. One minimum so stands for the liquid's many arrangements. Bound waters may come off as it relaxes, which leaves more than 12 outer ones, and those further ones are subtracted at water's own chemical potential. The solute's conformation isn't searched again among the waters, so it may keep an inner hydrogen bond that they would really open. A free ligand, or an ion with only water's ligands, usually has the mean of two or three independent searches. Any CCSD(T) value with outer waters is ωB97M-V's, plus what CCSD(T) changes in the reaction without them, in which each proton is for this counted as H₃O⁺ less H₂O. There is none if a species has another form among the waters.", "free_energies": "All methods share the terms for nuclear motion: a rigid rotor with B3LYP-D4's unscaled harmonic vibrations, from differences of its forces, with Grimme's free-rotor entropy for modes under about 100 cm⁻¹. Small imaginary wavenumbers, which waters' nearly free turns often give, count as real. The terms include the spin's multiplicity and the symmetry number, which for a complex and its clusters is that of its donors on the nearest ideal polyhedron, halved if it's chiral and its ligand isn't. A linear complex has the whole molecule's, if that is larger. Other forms, conformers and orbital degeneracy aren't counted. Solutes are at 1 mol/L, and water is the pure liquid.", "energies": "Final energies are single points by PySCF, in the def2-TZVPD basis with density fitting, in SMD's continuum of water at 25 °C, with SMD18's radii for Br and I and at least 2 Å for each metal. Elements past Kr have def2's scalar-relativistic core potentials, and there is no other relativity, no spin–orbit coupling and no counterpoise correction. The second continuum is C-PCM, with 1.2 times the van der Waals radii (1.32 Å for H, and at least 2.4 Å for metals) and no surface tensions. The values in a vacuum are on the same structures. There most ions with two or more negative charges don't bind their last electrons, which only the basis holds in. CCSD(T) is a composite estimate of its basis limit in a vacuum, with ωB97M-V's solvation energy added: Hartree–Fock in quadruple zeta, MP2's correlation extrapolated from triple and quadruple zeta (both by PySCF), and Psi4's DLPNO-CCSD(T) less its local MP2 in triple zeta, with its normal cut-offs, but for a tight one on pairs and looser ones on triples. The bases are jun-cc-pV(n+d)Z for H, B to F and Al to Cl, cc-pwCVnZ for the d block, and aug-cc-pwCVnZ less its highest diffuse shell for the heavier p block, with core potentials from Cu on. The d block's outer cores and the heavier p block's d shells are correlated, and other cores are frozen. On 14 small reactions of ours, the local approximation was 0.014 eV (0.6% of their mean size) from canonical CCSD(T) on average, and at most 0.04 eV (3%), and bound every complex a little too weakly. ", "water": "With outer waters, a water molecule's chemical potential is the step from (H₂O)₁₂ to (H₂O)₁₃, by the means of about 16 searches of each. Without them, it's that of one molecule in the continuum, at 55.34 mol/L.", "properties": "Charges, spins and Wiberg's bond orders are of ωB97M-V's orbitals in SMD, in intrinsic atomic orbitals that are built on the free atoms' Hartree–Fock orbitals. The frontier levels are that calculation's too, where the lowest empty one is often a diffuse state, and the dipole is about the centre of mass.", "tests": "Of 464 species that were searched again with twice the starts, 13 came out over 14 kJ/mol lower with outer waters, which is 2.5 powers of ten in a constant, and 13 as much higher. The largest fall was 25 kJ/mol. Of 925 searches of outer waters on ions that had several, 1 ended over 25 kJ/mol above their middle one, or the lower of two. Such a stray is left out, but wouldn't be noticed in a complex with a ligand, which nearly always has only one. In 189 reactions with no outer waters, ωB97M-V/def2-QZVPPD was 2.9 kJ/mol from the main method on average (4.2% of their free energies' mean size). In 189 reactions with no outer waters, ωB97M-V by Psi4 was 0.9 kJ/mol from the main method on average (1.3% of their free energies' mean size).", "runs": "The runs below include those on rival forms, whose warnings needn't apply to the forms that are used."}, "results": [{"model": "with 12 outer waters", "equation": "[Ru(NH₂OH)(H₂O)₅]²⁺ + NH₂OH ⇌ [Ru(NH₂OH)₂(H₂O)₄]²⁺ + H₂O", "known_error": "Against 553 binding constants that were measured, or follow from measured constants, ωB97M-V's values with 12 outer waters were 2.5 powers of ten off on average (50% of their mean size), with a mean error of +1.8. The other methods' average misses were: PBE0-D3(BJ) 3.3, r²SCAN-D4 2.9, CCSD(T) 2.5 (on 131). Between like-charged cases that differ only in the ion or the ligand, the 2741 changes were off by 67% of their measured mean size, and 92% of the 1754 of a power of ten or more had the right sign. Within one oxidation state, the 2708 changes were off by 67% of their measured mean size, and 92% of the 1736 of a power of ten or more had the right sign. The check of ωB97M-V, whose marks were 2 powers of ten, 50% and 85%, was missed. For the 270 with a ligand that we class, like this one, as binding by one donor, the mean error was +0.3, with a standard deviation of 1.9. For the 78 with this case's charges, the mean error was +2.4, with a standard deviation of 1.8. Too few have this ion or this ligand to give an error for those.", "scatter": "Independent searches of one solute's outer waters scatter by about 6 kJ/mol, which here is a standard deviation of about 1.5 in the value.", "log₁₀ K of binding": {"ωB97M-V": 7.2, "PBE0-D3(BJ)": 9.0, "r²SCAN-D4": 9.0, "CCSD(T)": 8.0}, "agreement": "The 4 methods agree in sign, and span 1.8, or 25% of ωB97M-V's value. They share the structures and the model of the water, whose errors aren't in that spread."}, {"model": "with no outer waters", "equation": "[Ru(NH₂OH)(H₂O)₅]²⁺ + NH₂OH ⇌ [Ru(NH₂OH)₂(H₂O)₄]²⁺ + H₂O", "known_error": "Against 553 binding constants that were measured, or follow from measured constants, ωB97M-V's values with no outer waters were 9.3 powers of ten off on average (185% of their mean size), with a mean error of +9.3. The other methods' average misses were: PBE0-D3(BJ) 10.0, r²SCAN-D4 10.1, LC-ωPBE-D3(BJ) 10.4, CCSD(T) 9.1 (on 188). Between like-charged cases that differ only in the ion or the ligand, the 2741 changes were off by 121% of their measured mean size, and 93% of the 1754 of a power of ten or more had the right sign. Within one oxidation state, the 2708 changes were off by 120% of their measured mean size, and 93% of the 1736 of a power of ten or more had the right sign. The check of ωB97M-V, whose marks were 2 powers of ten, 50% and 85%, was missed. For the 270 with a ligand that we class, like this one, as binding by one donor, the mean error was +6.9, with a standard deviation of 5.1. For the 78 with this case's charges, the mean error was +4.3, with a standard deviation of 3.5. Too few have this ion or this ligand to give an error for those.", "log₁₀ K of binding": {"ωB97M-V": 8.1, "PBE0-D3(BJ)": 9.9, "r²SCAN-D4": 10.5, "LC-ωPBE-D3(BJ)": 9.0, "CCSD(T)": 8.8}, "agreement": "The 5 methods agree in sign, and span 2.4, or 30% of ωB97M-V's value. They share the structures and the model of the water, whose errors aren't in that spread.", "in_another_continuum": {"ωB97M-V in C-PCM": 7.6}}], "free_energy's_parts_kJ_per_mol": {"ωB97M-V energy in a vacuum": -53.9, "ωB97M-V SMD solvation": -14.6, "B3LYP-D4 nuclear motion, with spin and symmetry": 22.4, "total with no outer waters": -46.1, "ωB97M-V change to the model with outer waters": 4.7, "total with 12 outer waters": -41.3}, "species": [{"species": "[Ru(NH₂OH)(H₂O)₅]²⁺", "spin": "singlet", "spins_tried": ["singlet"], "coordination_number": 6, "shape": "octahedral", "opposite_each_other": ["H₂O and H₂O", "H₂O and H₂O", "H₂O and amine N of NH₂OH"], "bonds_to_the_centre": [{"donor": "amine N of NH₂OH", "B3LYP-D4_lengths_Å": [2.054], "ωB97M-V_bond_orders": [0.47]}, {"donor": "H₂O", "B3LYP-D4_lengths_Å": [2.135, 2.135, 2.137, 2.139, 2.178], "ωB97M-V_bond_orders": [0.29, 0.3, 0.29, 0.29, 0.24]}], "ωB97M-V_charges_e": {"Ru": 0.9, "NH₂OH": 0.26, "H₂O, on average": 0.17}, "the_ligands'_movable_protons_are_on": {"O on N": 1}, "most_positive_proton": {"on": "O", "ωB97M-V_charge_e": 0.437, "B3LYP-D4_bond_length_Å": 0.972}, "ωB97M-V_levels_eV": {"highest filled": -8.407, "lowest empty": 0.385}, "ωB97M-V_dipole_D": 4.34, "ωB97M-V_SMD_solvation_energy_kJ_per_mol": -879.4, "CCSD_T1_diagnostic": 0.0136, "B3LYP-D4_zero_point_energy_kJ_per_mol": 446.2, "symmetry_number": 4, "searched": {"relaxations by the learned potential": 528, "constitutions ranked by DFT": 33, "forms that DFT began to relax": 5}, "its_clusters_with_outer_waters": [{"hydrogen_bonds_given_to_the_outer_waters": 9, "hydrogen_bonds_taken_from_them": 4, "ωB97M-V_charge_on_them_e": 0.52, "B3LYP-D4_bonds_to_the_centre_Å": {"amine N of NH₂OH": [2.061], "H₂O": [2.145, 2.148, 2.151, 2.157, 2.187]}, "ωB97M-V_chemical_potential_less_that_with_no_outer_waters_kJ_per_mol": -33.9}]}, {"species": "NH₂OH", "spin": "singlet", "the_ligands'_movable_protons_are_on": {"O on N": 1}, "most_positive_proton": {"on": "O", "ωB97M-V_charge_e": 0.421, "B3LYP-D4_bond_length_Å": 0.969}, "ωB97M-V_most_negative_donor's_charge_e": -0.55, "ωB97M-V_levels_eV": {"highest filled": -10.035, "lowest empty": 1.509}, "ωB97M-V_dipole_D": 0.78, "ωB97M-V_SMD_solvation_energy_kJ_per_mol": -21.9, "CCSD_T1_diagnostic": 0.0104, "B3LYP-D4_zero_point_energy_kJ_per_mol": 104.1, "symmetry_number": 1, "searched": {"relaxations by the learned potential": 132, "constitutions ranked by DFT": 2, "forms that DFT began to relax": 3}, "its_clusters_with_outer_waters": [{"hydrogen_bonds_given_to_the_outer_waters": 2, "hydrogen_bonds_taken_from_them": 2, "ωB97M-V_charge_on_them_e": -0.06, "ωB97M-V_chemical_potential_less_that_with_no_outer_waters_kJ_per_mol": 6.5}, {"hydrogen_bonds_given_to_the_outer_waters": 2, "hydrogen_bonds_taken_from_them": 2, "ωB97M-V_charge_on_them_e": -0.05, "ωB97M-V_chemical_potential_less_that_with_no_outer_waters_kJ_per_mol": 9.8}, {"hydrogen_bonds_given_to_the_outer_waters": 1, "hydrogen_bonds_taken_from_them": 2, "ωB97M-V_charge_on_them_e": -0.06, "ωB97M-V_chemical_potential_less_that_with_no_outer_waters_kJ_per_mol": 15.2}]}, {"species": "[Ru(NH₂OH)₂(H₂O)₄]²⁺", "spin": "singlet", "spins_tried": ["singlet"], "coordination_number": 6, "shape": "octahedral", "opposite_each_other": ["H₂O and H₂O", "H₂O and amine N of NH₂OH", "H₂O and amine N of NH₂OH"], "bonds_to_the_centre": [{"donor": "amine N of NH₂OH", "B3LYP-D4_lengths_Å": [2.06, 2.068], "ωB97M-V_bond_orders": [0.46, 0.46]}, {"donor": "H₂O", "B3LYP-D4_lengths_Å": [2.137, 2.148, 2.175, 2.177], "ωB97M-V_bond_orders": [0.29, 0.28, 0.25, 0.24]}], "ωB97M-V_charges_e": {"Ru": 0.84, "NH₂OH, on average": 0.24, "H₂O, on average": 0.17}, "the_ligands'_movable_protons_are_on": {"O on N": 2}, "most_positive_proton": {"on": "O", "ωB97M-V_charge_e": 0.44, "B3LYP-D4_bond_length_Å": 0.973}, "ωB97M-V_levels_eV": {"highest filled": -8.404, "lowest empty": 0.411}, "ωB97M-V_dipole_D": 5.16, "ωB97M-V_SMD_solvation_energy_kJ_per_mol": -885.0, "CCSD_T1_diagnostic": 0.0141, "B3LYP-D4_zero_point_energy_kJ_per_mol": 496.3, "symmetry_number": 2, "searched": {"relaxations by the learned potential": 220, "constitutions ranked by DFT": 17, "forms that DFT began to relax": 9}, "B3LYP-D4_harmonic_wavenumbers_cm⁻¹": "37 40 63 85 118 130 134 140 152 164 181 190 198 208 225 273 283 298 358 366 382 395 458 489 503 522 560 562 575 658 681 700 727 743 751 916 926 1254 1258 1311 1320 1395 1458 1579 1592 1596 1600 1605 1608 3404 3419 3476 3491 3617 3700 3706 3723 3729 3739 3793 3796 3800 3810", "B3LYP-D4_atoms_Å": "Ru 0.000 0.000 0.000; N 0.484 1.087 1.691; O -0.546 1.189 2.686; H 0.731 2.055 1.448; H 1.288 0.708 2.204; N -0.017 -1.766 1.060; O -0.855 -2.756 0.448; H 0.929 -2.166 1.112; H -0.351 -1.658 2.026; O -0.478 -1.103 -1.812; O 2.056 -0.382 -0.436; O 0.069 1.868 -1.116; O -2.066 0.350 0.473; H -0.794 2.301 -1.220; H -1.149 -0.686 -2.376; H -2.502 1.028 -0.071; H 2.188 -0.739 -1.330; H -1.363 0.970 2.195; H -0.723 -3.591 0.933; H -2.637 -0.436 0.420; H 2.637 0.395 -0.385; H 0.414 1.773 -2.019; H -0.844 -1.971 -1.565", "its_clusters_with_outer_waters": [{"hydrogen_bonds_given_to_the_outer_waters": 10, "hydrogen_bonds_taken_from_them": 5, "ωB97M-V_charge_on_them_e": 0.4, "B3LYP-D4_bonds_to_the_centre_Å": {"amine N of NH₂OH": [2.068, 2.075], "H₂O": [2.152, 2.157, 2.18, 2.191]}, "ωB97M-V_chemical_potential_less_that_with_no_outer_waters_kJ_per_mol": -27.7}], "the_first_cluster's_B3LYP-D4_atoms_Å": "Ru 0.000 0.000 0.000; N -0.081 0.909 1.855; O -1.319 0.734 2.571; H 0.034 1.925 1.758; H 0.642 0.606 2.517; N -0.027 -1.861 0.916; O -0.519 -2.985 0.155; H 0.915 -2.132 1.220; H -0.605 -1.842 1.764; O 0.134 -0.717 -2.066; O 2.151 -0.021 -0.022; O 0.030 1.999 -0.869; O -2.153 0.104 0.077; H -0.802 2.124 -1.379; H -0.738 -0.727 -2.533; H -2.463 0.797 -0.555; H 2.550 -0.943 -0.105; H -1.952 0.502 1.852; H -0.420 -3.788 0.742; H -2.580 -0.739 -0.224; H 2.445 0.463 -0.824; H 0.754 2.034 -1.530; H 0.510 -1.624 -2.167; O 1.961 -1.695 3.868; H 2.259 -0.869 3.417; H 0.991 -1.591 3.997; O -2.939 -2.262 -0.914; H -3.700 -2.775 -0.602; H -2.134 -2.690 -0.537; O -0.792 -1.396 4.308; H -1.096 -0.670 3.720; H -1.327 -2.164 4.057; O -2.468 1.799 -2.016; H -3.178 2.408 -2.266; H -2.540 1.015 -2.609; O 5.566 0.742 3.186; H 6.023 1.479 2.752; H 6.054 -0.047 2.901; O -2.366 -0.716 -3.129; H -2.730 -1.356 -2.475; H -2.555 -1.081 -4.006; O 2.856 0.586 2.590; H 2.759 0.439 1.624; H 3.822 0.651 2.760; O 3.188 -2.437 -0.226; H 2.973 -2.927 0.609; H 2.610 -2.838 -0.910; O 2.525 -3.707 2.118; H 1.701 -4.228 2.032; H 2.315 -3.003 2.786; O 2.080 1.204 -2.521; H 2.553 1.400 -3.343; H 1.455 0.472 -2.715; O 1.170 -3.224 -1.973; H 1.015 -3.931 -2.617; H 0.521 -3.358 -1.244; O 0.002 -5.041 1.777; H 0.011 -5.923 1.370; H -0.539 -5.135 2.577"}], "run_times": ["a search by a learned potential (OrbMol-v2, with a cheap continuum), with single points by B3LYP-D4 in C-PCM water in PySCF, 3 runs (3 to 24 atoms): 18 to 290 s each on 8 vCPUs (AMD EPYC).", "relaxation of the likeliest forms by B3LYP-D4 in C-PCM water, in PySCF, 2 runs (21 to 23 atoms): 414 to 628 s each on 8 vCPUs (AMD EPYC, Intel Xeon).", "a search by a learned potential (OrbMol-v2, with a cheap continuum), with single points and forces by B3LYP-D4 in C-PCM water in PySCF, 2 runs (24 atoms): 449 to 450 s each on 8 vCPUs (AMD EPYC).", "relaxation of the likeliest forms by B3LYP-D4 in C-PCM water, in PySCF, 2 runs (3 to 5 atoms): 17 to 33 s each on 4 vCPUs (AMD EPYC).", "vibrations by B3LYP-D4 in C-PCM water, in PySCF, 2 runs (3 to 5 atoms): 5 to 11 s each on 4 vCPUs (AMD EPYC).", "def2-TZVPD single points in PySCF, in four functionals in SMD water, and in ωB97M-V also in C-PCM and a vacuum, 9 runs (3 to 23 atoms): 11 to 768 s each on 4 vCPUs (AMD EPYC, Intel Xeon).", "vibrations by B3LYP-D4 in C-PCM water, in PySCF, 2 runs (21 to 23 atoms): 444 to 475 s each on 16 vCPUs (AMD EPYC).", "a search of outer waters by a learned potential (OrbMol-v2, with a cheap continuum), 5 runs (41 to 59 atoms): 557 to 1,083 s each on 32 vCPUs (AMD EPYC, Intel Xeon).", "relaxation with outer waters by B3LYP-D4 in C-PCM water, in PySCF, 5 runs (41 to 59 atoms): 406 to 1,424 s each on 16 vCPUs (AMD EPYC).", "vibrations with outer waters by B3LYP-D4 in C-PCM water, in PySCF, 8 runs (41 to 59 atoms): 809 to 2,756 s each on 32 vCPUs (AMD EPYC, Intel Xeon).", "def2-TZVPD single points in PySCF, in three functionals in SMD water (57 atoms): 1,160 s on 16 vCPUs (AMD EPYC).", "def2-TZVPD single points in PySCF, in three functionals in SMD water, 3 runs (41 atoms): 702 to 901 s each on 8 vCPUs (AMD EPYC, Intel Xeon).", "a search by a learned potential (OrbMol-v2, with a cheap continuum), with single points and forces by B3LYP-D4 in C-PCM water in PySCF (26 atoms): 368 s on 16 vCPUs (AMD EPYC).", "def2-TZVPD single points in PySCF, in three functionals in SMD water (59 atoms): 729 s on 32 vCPUs (AMD EPYC)."]}